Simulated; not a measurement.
{"formula": "Ce3Th2O9", "space_group": "Cm", "property": "Bader charges", "method": {"name": "r²SCAN+U (U = 1 eV on Ce), with Bader's analysis of the density", "program": "our DFT code", "known_error": "In our tests on over 100 crystals, our DFT code's and VASP's mean charges of an element differed by 0.01 e in the median, and by about 0.3 e at most, in perchlorates, where our DFT code's match a calculation with all the electrons."}, "notes": ["A Bader charge is not an oxidation state: in a salt it's usually smaller, and in an alloy it also counts how the atoms share the space.", "Our own script averages the atoms' charges, and gives any maximum of the density on a bond between two like atoms of a non-metal or metalloid to those atoms.", "Electrons between the atoms, as in an electride, count as an atom's unless the density has a maximum there.", "The values leave out spin–orbit coupling.", "The remaining notes are on the crystal's structure and ground state.", "r²SCAN+U can choose the wrong magnetic order, or give one to a crystal that really has none."], "caution": "The crystal's structure or ground state is in some doubt; see the notes after the results.", "values": {"mean_charges_e": {"Ce": 2.23, "Th": 2.77, "O": -1.36}, "mean_basin_volumes_Å3": {"Ce": 17.8, "Th": 17.3, "O": 14.3}}, "structure": {"cell": {"a": 13.145, "b": 3.923, "c": 9.675, "beta": 119.54}, "sites": [["Ce", "2a", 0, 0, 0], ["Ce", "2a", 0.1716, 0, 0.779], ["Ce", "2a", 0.3843, 0, 0.5653], ["Th", "2a", 0.5953, 0, 0.3941], ["Th", "2a", 0.7941, 0, 0.1774], ["O", "2a", 0.0002, 0, 0.2475], ["O", "2a", 0.1925, 0, 0.0347], ["O", "2a", 0.2015, 0, 0.5549], ["O", "2a", 0.3916, 0, 0.3263], ["O", "2a", 0.5792, 0, 0.1153], ["O", "2a", 0.5808, 0, 0.6307], ["O", "2a", 0.7827, 0, 0.4146], ["O", "2a", 0.8029, 0, 0.9275], ["O", "2a", 0.9717, 0, 0.7439]], "relaxed_in": "r²SCAN+U (U = 1 eV on Ce)", "starting_structure": "a calculated one from the Alexandria database"}, "ground_state": {"method": "r²SCAN+U", "program": "our DFT code", "energy_above_hull_meV_per_atom": 19, "magnetic_order": "ferromagnetic", "kind_of_order_is_decided_in_this_method": false}, "notes_on_the_results": {"notes": ["The remaining notes are on the crystal's structure and ground state.", "One compound that might be among its lowest competing phases, Ce₁₆O₂₇ (from the Materials Project, space group P1, with 86 atoms in its primitive cell), went uncalculated, so the energy above the hull may be too low.", "Learned potentials relaxed some other structures of this formula and put them higher, and DFT didn't calculate them, so one may still be lower.", "The magnetic order is undecided, since the lowest states are too close to rank with confidence.", "The crystal comes out as a metal with its U, which suits insulators: a U favours moments, and an order of charges or orbitals that would open a gap can be missed."]}, "run_times": {"this_property": ["Our DFT code, r²SCAN+U single point with Bader charges (14 atoms, 432 k-points, spin-polarised): 8.7 min on 16 vCPUs (Intel Xeon)."]}}